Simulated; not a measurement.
{"formula": "Cs2GeI2Br4", "space_group": "I4/mmm", "property": "orbital make-up of the electronic states", "method": {"name": "r²SCAN+rVV10, with Löwdin's projections of the states", "program": "our DFT code", "known_error": "In our tests on 61 crystals, our DFT code and VASP agreed within 0.05 eV on a centre and 1 point on a share nine times in ten, but another choice of orbitals often changes a share by 10 to 60% of itself, and typically moves a centre by 0.1 eV, or by 0.3 for an early metal's d and 0.7 for a metal's p."}, "notes": ["Our DFT code projects the states on free atoms' orbitals, made orthogonal by Löwdin's method, and our own script averages over energy, so counts and shares are approximate.", "A shell's centre is the mean energy of the middle 80% of its filled states, over all its element's atoms, and its marks are the means around their 10% and 90% points. Its count includes its share of the bonds, so a formally empty shell has one too.", "Energies are from the valence-band top, and states are counted down to −17 eV. A shell may have gaps between its marks, so its centre is a mean and needn't be a level. Weight in a distant band can pull a mark far out, and the centre too.", "The shares of the highest filled and the lowest empty state are means over any states that are degenerate with them. Those within 0.3 eV can differ, since a flatter band nearby can outweigh that state.", "The rest of the states lies in shells that aren't named, such as most elements' outer s, or in no orbital, as between the atoms. Most metals' empty p shells aren't projected on, so their neighbours' counts and shares take in part of that weight.", "The empty d shell of Cs isn't projected on, so the other atoms' shares take in part of that weight.", "These states are calculated without spin–orbit coupling, which would split Br 4p, Cs 5p and I 5p, and could mix or swap the make-up of the band edges.", "The remaining notes are on the crystal's structure and ground state.", "The ground state's two gaps alone don't show whether spin–orbit coupling has inverted the bands.", "With spin–orbit coupling a gap in r²SCAN+rVV10 is usually too narrow, unless the bands are inverted, so it needn't be nearer the real one than the gap without."], "caution": "The crystal's structure or ground state is in some doubt; see the notes after the results.", "values": {"filled_shells": {"Cs 5p": {"electrons_per_atom": 6.0, "centre_eV": -7.09, "lower_mark_eV": -7.2, "upper_mark_eV": -7.0}, "Ge 4s": {"electrons_per_atom": 1.3, "centre_eV": -8.83, "lower_mark_eV": -14.8, "upper_mark_eV": -7.7}, "Ge 4p": {"electrons_per_atom": 2.1, "centre_eV": null, "lower_mark_eV": null, "upper_mark_eV": -3.1}, "I 5p": {"electrons_per_atom": 5.3, "centre_eV": -1.21, "lower_mark_eV": -3.4, "upper_mark_eV": -0.3}, "Br 4p": {"electrons_per_atom": 5.4, "centre_eV": -1.89, "lower_mark_eV": -4.1, "upper_mark_eV": -0.7}}, "shares_within_0.3_eV_of_the_valence_band_top_percent": {"I 5p": 62, "Br 4p": 37, "the rest": 1}, "shares_within_0.3_eV_of_the_conduction_band_bottom_percent": {"Br 4p": 44, "Ge 4s": 31, "I 5p": 18, "Ge 4p": 1, "the rest": 6}, "shares_of_the_highest_filled_state_percent": {"I 5p": 63, "Br 4p": 37}, "shares_of_the_lowest_empty_state_percent": {"Br 4p": 47, "Ge 4s": 33, "I 5p": 13, "the rest": 7}}, "structure": {"cell": {"a": 7.902, "c": 10.407}, "sites": [["Cs", "4d", 0, 0.5, 0.25], ["Ge", "2a", 0, 0, 0], ["I", "4e", 0, 0, 0.2618], ["Br", "8h", 0.2253, 0.2253, 0]], "relaxed_in": "r²SCAN+rVV10", "starting_structure": "a calculated one from the Alexandria database"}, "ground_state": {"method": "r²SCAN+rVV10", "program": "our DFT code", "energy_above_hull_meV_per_atom": 19, "magnetic_order": "none"}, "notes_on_the_results": {"notes": ["Part of Ge 4p lies far down, among the s bands, which pull its lower mark down to −14.4 eV, and can pull its centre too, which comes out at −5.76 eV, so neither is given as a value.", "The highest energy at which Cs 5p holds most of the states is −6.92 eV, and the next band begins 2.65 eV above that.", "The remaining notes are on the crystal's structure and ground state.", "In r²SCAN+rVV10, a gap as narrow as this crystal's is often half the real one, or less."]}, "run_times": {"this_property": ["Our DFT code, r²SCAN+rVV10 single point with density of states (9 atoms, 6×6×6 k-mesh, 10×10×10 k-mesh for the density of states): 26 s on 16 vCPUs (Intel Xeon)."]}}